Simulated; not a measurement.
{"formula": "Ag2InAlO4", "space_group": "P-3m1", "property": "point defect", "of": {"defect": "Si on Al's site"}, "method": {"name": "r²SCAN supercell at one k-point, searched from several starting structures in PBEsol, relaxed in VASP, given its energies by single points in our DFT code, corrected for its size, and set against HSE06's band edges", "program": "VASP 6.6.1 for the supercells' structures, with our DFT code for their energies, our DFT code for the band edges and the permittivity, and pydefect 0.10.1 for the correction", "known_error": "Twenty donors' levels were 0.15 eV from measured ones on average, but the seven deeper than 0.1 eV were 0.4 off and the worst 1.4; formation energies were 0.5 eV off for Schottky and Frenkel pairs, nearly all in halides, and a like calculation of neutral oxygen vacancies was 0.8 eV off. All those tests but the oxygen vacancies' had VASP's energies for the supercells, and not our DFT code's. The cells weren't relaxed again in our DFT code, which would usually change the energies only slightly."}, "notes": ["Charges from +1 to −1 were calculated, in a supercell of 96 atoms whose images lie 10.6 Å apart. There, at one mean-value k-point, away from Γ, VASP relaxed nine defect structures with PBEsol, and then, with r²SCAN, the best at each charge that the defect held. A relaxation stops, often at its first step in the second functional, once it is predicted to gain under 4 meV more in the first or 8 meV in the second, and that gain is counted. One that runs out of steps may have up to 50 meV left. The size correction (after Kumagai and Oba) uses a static permittivity of 7.8 to 10.8 by axis.", "Only the nearest neighbours are listed, so longer bonds may be left out.", "The remaining notes are on the crystal's structure and ground state.", "r²SCAN puts Cu's and Ag's filled d levels too high, so such a compound's gap is typically 0.8 to 1.5 eV too narrow, and can close."], "caution": "Some of these results are doubtful; see the notes after them.", "structure": {"cell": {"a": 3.071, "c": 12.557}, "sites": [["Ag", "2d", "1/3", "2/3", 0.2604], ["In", "1a", 0, 0, 0], ["Al", "1b", 0, 0, 0.5], ["O", "2d", "1/3", "2/3", 0.094], ["O", "2d", "1/3", "2/3", 0.4279]], "relaxed_in": "r²SCAN", "starting_structure": "a calculated one from the Open Quantum Materials Database"}, "values": {"host_band_gap_eV": 2.04, "stable_charges": [1, 0], "further_charges_may_be_stable": true, "transition_levels": [{"charges": "+1/0", "above_valence_band_eV": 1.99, "below_conduction_band_eV": 0.06, "kind": "shallow donor"}], "formation_energy_with_fermi_level_at_valence_band_top_eV": {"+1": 0.53, "0": 2.52}, "formation_energy_with_fermi_level_in_mid_gap_eV": 1.55, "growth_for_these_energies": {"chemical_potentials_from_elements_at_0_K_eV": {"Si": -7.8, "Al": -7.35}, "in_equilibrium_with": ["the phases into which the crystal would decompose, in its place", "elemental Ag", "solid AgAlO₂ from the Materials Project", "solid AgInO₂ from the Materials Project", "solid In₂O₃ from the Materials Project", "solid In₂Si₂O₇ from the Materials Project"]}}, "ground_state": {"method": "r²SCAN", "program": "our DFT code", "energy_above_hull_meV_per_atom": 96, "magnetic_order": "none"}, "notes_on_the_results": {"notes": ["Aligned by the mean electrostatic potential, HSE06's valence-band top lies 0.69 eV below r²SCAN's, and its conduction-band bottom 0.20 eV above r²SCAN's, whose gap is 1.15 eV with the supercell's settings. Unless it is said below, a deep level stays put while those edges move, so its depth changes by that edge's shift.", "The formation energies and levels are from single points in our DFT code with r²SCAN, at the same k-point, on the structures that VASP relaxed: the perfect cell's and the defect's at a charge of +1. The elements' energies are our DFT code's too, as the chemical potentials are. The structures, the spins, the orbitals that decide which states count and the band masses are VASP's. So are r²SCAN's own gap and band edges above.", "The level (+1/0) is shallow: no deeper state of its electron was found by a search that began in PBEsol, and a hydrogen-like model with a calculated band mass of 0.39 free-electron masses binds it by roughly 0.057 eV.", "At a charge of +1, it has 6 O at 1.87 Å, where Al had 6 O at 1.99 Å.", "By these energies the crystal can't form from O₂ at 1000 K and 1 bar (−1.10 eV for O), so, of the growths that its competing phases allow, the one that needs the least of that gas is taken, whether or not it is the best. These energies put the crystal 96 meV per atom above its competing phases of other formulas, so it is taken as level with them, which narrows the chemical potentials' range or fixes them.", "At a charge of −1 the extra electrons spread widely from each of the search's usual starting structures that settled in PBEsol, whose conduction band lies too low. So three distorted starting structures were relaxed again at a k-point where that band lies 0.79 eV higher. None gave a settled structure with those electrons localised in the gap. A DX centre isn't ruled out.", "No growth is in equilibrium with so unstable a crystal. Its own atoms' chemical potentials are on average 0.10 eV higher than those that are used, and one element's may be many times that, which would shift the formation energies, but not the levels."]}, "run_times": {"this_property": ["Our DFT code, r²SCAN single point (8 atoms, 144 k-points): 8 s on 4 vCPUs (Intel Xeon).", "Our DFT code, HSE06 single point with band energies (8 atoms, 225 k-points, bands at 2 k-points): 27 s on 16 vCPUs (AMD EPYC).", "Our DFT code, r²SCAN single point with band energies (8 atoms, 225 k-points, bands at 4 k-points): 9 s on 4 vCPUs (Intel Xeon).", "Our DFT code, r²SCAN DFPT Γ-point phonons, permittivity and Born charges with their ground state (8 atoms, 225 k-points, further k-points of its own for the field's response): 31 s on 16 vCPUs (AMD EPYC).", "pydefect, finite-size charge corrections, 8 runs: 2 to 3 s each on 4 vCPUs (AMD EPYC), summing to 20 s.", "Our DFT code, r²SCAN single point, 2 runs (96 atoms, 1 k-point): 36 s (charged cell) and 47 s on 4 vCPUs (Intel Xeon).", "Its runs, timed or not, include those on the perfect crystal, and any on an element, but not those behind its hull of competing phases."]}}